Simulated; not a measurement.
{"formula": "Rb3Pu2Br8", "space_group": "C2/m", "property": "electric field gradients and quadrupole couplings", "method": {"name": "r²SCAN+U (U = 1 eV on Pu)", "program": "dft", "known_error": "In our tests on 74 crystals, none a known magnet or with a U, 83 quadrupole couplings lay typically 10% from the measured ones, but small ones can be far off, and in four salts with nearly degenerate d orbitals Fe's Mössbauer splittings were mostly 1.6 to 3 times too large."}, "notes": ["The gradients are for atoms at rest. Vzz is the tensor's principal value of largest size. A coupling is the size of eQVzz/h, for the isotope's tabulated quadrupole moment Q (Stone, IAEA, INDC(NDS)-0833, 2021). A site's number counts its element's sites in the structure's order.", "Spin–orbit coupling is left out, which can move the gradients at and beside Pu. In our tests it moved some heavy elements' by next to nothing, and Bi's in Bi₂Se₃ by over half.", "The gradients are those of the magnetic state, whose order, uneven filling of the orbitals or slight distortion can give a site a gradient or an asymmetry that the structure's symmetry forbids. Where it makes a site's atoms differ, the largest is given. An NQR line leaves out the hyperfine field of that order, which would split it.", "The remaining notes are on the crystal's structure and ground state.", "In our tests, r²SCAN+U put plutonium's dihalides, Pu₂Cl₅ and Pu₂Br₅ 40 to 110 meV per atom below mixtures of the metal and the trihalide. That is doubtful, since a study of the phase diagram of Pu and PuCl₃ found no lower chloride (Los Alamos report LADC-5728).", "The ground state's moments on plutonium are the spins alone, without the orbital moments that spin–orbit coupling brings. The real moments on plutonium, and their order, may be quite different, and in many such metals they vanish.", "r²SCAN+U can choose the wrong magnetic order, or give one to a crystal that really has none."], "caution": "Some of these results are doubtful; see the notes after them.", "structure": {"cell": {"a": 16.796, "b": 9.114, "c": 7.904, "beta": 107.47}, "sites": [["Rb", "2a", 0, 0, 0], ["Rb", "4h", 0, 0.2634, 0.5], ["Pu", "4i", 0.2518, 0, 0.5233], ["Br", "4i", 0.1287, 0, 0.725], ["Br", "4i", 0.354, 0, 0.2881], ["Br", "8j", 0.1498, 0.2376, 0.2885]], "relaxed_in": "r²SCAN+U (U = 1 eV on Pu)", "starting_structure": "a calculated one from the Alexandria database"}, "values": {"sites": {"Rb1": {"Vzz_1e21_V_per_m2": -2.54, "asymmetry": 0.5, "isotope": "87Rb", "quadrupole_coupling_size_MHz": 8.18, "highest_NQR_line_MHz": 4.26}, "Rb2": {"Vzz_1e21_V_per_m2": -4.1, "asymmetry": 0.97, "isotope": "87Rb", "quadrupole_coupling_size_MHz": 13.2, "highest_NQR_line_MHz": 7.58}, "Pu": {"Vzz_1e21_V_per_m2": null}, "Br1": {"Vzz_1e21_V_per_m2": 8.54, "asymmetry": 0.2, "Vzz_axis": "towards a neighbouring Pu", "isotope": "79Br", "quadrupole_coupling_size_MHz": 63.7, "highest_NQR_line_MHz": 32.1}, "Br2": {"Vzz_1e21_V_per_m2": 6.05, "asymmetry": 0.53, "Vzz_axis": "towards a neighbouring Pu", "isotope": "79Br", "quadrupole_coupling_size_MHz": 45.1, "highest_NQR_line_MHz": 23.6}, "Br3": {"Vzz_1e21_V_per_m2": -10.5, "asymmetry": 0.47, "Vzz_axis": "at 86° to its shortest bond (to Pu)", "isotope": "79Br", "quadrupole_coupling_size_MHz": 78.4, "highest_NQR_line_MHz": 40.6}}}, "ground_state": {"method": "r²SCAN+U", "program": "dft", "energy_above_hull_meV_per_atom": 60, "magnetic_order": "ferromagnetic", "kind_of_order_is_decided_in_this_method": false}, "notes_on_the_results": {"notes": ["In 10²¹ V/m², Vzz comes out as −17.6 (asymmetry 0.91) at Pu. That isn't given as a value, since the f shell may be partly filled, and this calculation can't be relied on for which of its orbitals are filled.", "By Löwdin's projections, Br1's p orbital along the axis of Vzz holds 1.82 electrons, and the two across it 1.89 each on average; Br2's p orbital along the axis of Vzz holds 1.82 electrons, and the two across it 1.87 each on average; Br3's p orbital along the axis of Vzz holds 1.88 electrons, and the two across it 1.79 each on average. These counts move charge from anions to cations, so they compare only between sites with like neighbours, and to about 0.03 electron. In our tests an imbalance of under 0.2 electron followed the gradient poorly.", "At Rb1 and Rb2, a coarser mesh of k-points may change the gradient by up to a quarter, or by 0.04 × 10²¹ V/m² where it is small.", "Where the asymmetry is near 1, Vzz's sign and axis say little.", "The remaining notes are on the crystal's structure and ground state.", "The lowest calculated mixture of competing phases rests on the fitted energy of Pu, with which that metal's compounds can be off by 1 eV for each of its atoms. Alloys and other metal-rich compounds of Pu are left out in r²SCAN+U, and one of them might lower the mixture.", "The magnetic order is undecided, since the lowest states are too close to rank with confidence.", "The electrons with a U may settle in several states, and this is the lowest that a search found in this cell.", "The crystal comes out as a metal with its U, which suits insulators: a U favours moments, and an order of charges or orbitals that would open a gap can be missed."]}, "run_times": {"this_property": ["r²SCAN+U single point with electric field gradients, 2 runs (13 atoms, spin-polarised): 2.0 min (336 k-points) and 2.2 min (189 k-points) on 16 vCPUs (Intel Xeon).", "r²SCAN+U single point (13 atoms, 216 k-points, spin-polarised): 1.9 min on 16 vCPUs (Intel Xeon).", "Together these used 97 vCPU-minutes."]}}